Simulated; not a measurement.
{"formula": "BaCaMgSbP", "space_group": "Cmc2_1", "property": "point defect", "of": {"defect": "P vacancy"}, "method": {"name": "HSE06 supercell at one k-point, with the atoms held where r²SCAN+rVV10 left them after a search in PBEsol, and corrected for its size", "program": "VASP 6.6.1, with our DFT code for the band gap and the permittivities, and pydefect 0.10.1 for the correction", "known_error": "Seven anion vacancies' levels were 0.5 eV from measured ones on average."}, "notes": ["Charges from +3 to −3 were calculated, in a supercell of 50 atoms whose images lie 11.8 Å apart. There, at one mean-value k-point, away from Γ, VASP relaxed 18 defect structures with PBEsol, and then, with r²SCAN+rVV10, the best at each charge that the defect held. A relaxation stops, often at its first step in the second functional, once it is predicted to gain under 4 meV more in the first or 8 meV in the second, and that gain is counted. One that runs out of steps may have up to 50 meV left. The size correction (after Kumagai and Oba) uses a static permittivity of 13.8 to 16.6 by axis.", "The remaining notes are on the crystal's structure and ground state.", "Without spin–orbit coupling, a narrow gap in r²SCAN+rVV10 of a compound of Sb, Te, Hg or Tl can be too wide as well as too narrow."], "caution": "Some of these results are doubtful; see the notes after them.", "structure": {"cell": {"a": 4.514, "b": 17.364, "c": 7.668}, "sites": [["Ba", "4a", 0, 0.2166, 0], ["Ca", "4a", 0, 0.0333, 0.3654], ["Mg", "4a", 0, 0.4073, 0.1951], ["Sb", "4a", 0, 0.4344, 0.5741], ["P", "4a", 0, 0.1574, 0.6087]], "relaxed_in": "r²SCAN+rVV10", "starting_structure": "a calculated one from the Open Quantum Materials Database"}, "values": {"host_band_gap_eV": 1.3, "stable_charges": [2, 1, 0], "transition_levels": [{"charges": "+2/+1", "above_valence_band_eV": 0.2, "below_conduction_band_eV": 1.1}, {"charges": "+1/0", "above_valence_band_eV": 1.14, "below_conduction_band_eV": 0.16}]}, "ground_state": {"method": "r²SCAN+rVV10", "program": "our DFT code", "energy_above_hull_meV_per_atom": 21, "magnetic_order": "none"}, "notes_on_the_results": {"notes": ["VASP then ran HSE06 on four of the defect's structures and on the perfect cell, with the atoms held. Those are the states that were stable in r²SCAN or might become so, and the hybrid hasn't tested any other charge. The valence-band top is the perfect cell's highest level, moved by r²SCAN's step from its k-point to the true top, and the gap of 1.3 eV is HSE06's by our DFT code. These values leave out spin–orbit coupling, which narrows the ground state's gap by 0.08 eV.", "As the Fermi level rises through the gap, the defect's charge goes from +2 to +1, then 0. (+2/+1) lies 0.20 eV above the valence-band top and 1.10 eV below the conduction-band bottom. (+1/0) lies 1.14 eV above the valence-band top and 0.16 eV below the conduction-band bottom. No negative state was found to be stable in the gap (though the crossing (0/−1) lies only 0.26 eV inside the conduction band).", "Counting from the valence-band top, the study from r²SCAN+rVV10's energies, in the same gap, has (+2/+1) at 0.21 eV; (+1/0) at 1.06 eV.", "At a charge of +2, with one unpaired electron, its 2 nearest Mg (at first 2.61 Å away) move about 0.25 Å outwards, its nearest Ca (at first 2.85 Å away) moves about 0.25 Å outwards, and its nearest Ba (at first 3.17 Å away) moves about 0.1 Å outwards. At a charge of +1, its 2 nearest Mg (at first 2.61 Å away) move about 0.05 Å outwards, its nearest Ca (at first 2.85 Å away) moves about 0.1 Å outwards, and its nearest Ba (at first 3.17 Å away) moves by under 0.05 Å on average. At a charge of 0, with one unpaired electron and 64% of the atoms' spin on three Ba and two Mg, its 2 nearest Mg (at first 2.61 Å away) move by under 0.05 Å on average, its nearest Ca (at first 2.85 Å away) moves by under 0.05 Å on average, and its nearest Ba (at first 3.17 Å away) moves about 0.15 Å inwards.", "That near the valence-band top, and at so high a charge, (+2/+1) may not lie in the gap at all, given the error of the correction for the cell's size."]}, "run_times": {"this_property": ["Our DFT code, r²SCAN single point, 2 runs (10 atoms): 9 s (36 k-points) and 18 s (160 k-points) on 4 vCPUs (AMD EPYC).", "Our DFT code, r²SCAN single point with band energies, 2 runs (10 atoms, 36 k-points): 15 s (bands at 17 k-points) and 26 s (bands at 62 k-points) on 4 vCPUs (AMD EPYC).", "Our DFT code, HSE06 single point with band energies (10 atoms, 48 k-points, bands at 1 k-point): 1.9 min on 16 vCPUs (Intel Xeon).", "Our DFT code, r²SCAN single point with band energies (10 atoms, 80 k-points, bands at 4 k-points): 23 s on 4 vCPUs (Intel Xeon).", "Our DFT code, r²SCAN DFPT Γ-point phonons, permittivity and Born charges with their ground state (10 atoms, 80 k-points, 270-point k-mesh for the density and further k-points of its own for the field's response): 2.5 min on 16 vCPUs (Intel Xeon).", "pydefect, finite-size charge corrections, 28 runs: 1 to 4 s each on 4 vCPUs, summing to 60 s.", "Its runs, timed or not, include those on the perfect crystal, and the semilocal search for the defect's structures."]}}